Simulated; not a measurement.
{"formula": "Na2Ge2S5", "space_group": "Cmcm", "property": "lattice thermal conductivity", "of": {"temperature_K": 600}, "method": {"name": "the phonons' Boltzmann equation with three-phonon, four-phonon and isotope scattering, and wave-like tunnelling between branches, on forces from r²SCAN", "program": "The DFT code, phono3py 4.13 and FourPhonon 1.3, with our own scripts for the force constants", "known_error": "In our tests near 300 K, some in PBEsol, crystals that were too anharmonic for this method or had imaginary modes came out at 0.3 to 4 times the measured value."}, "notes": ["An element's sites are numbered in the order in which the structure lists them.", "Wavevectors q are in the reciprocal axes of the conventional cell.", "The remaining notes are on the crystal's structure and ground state.", "A real form can lie above another if it is made at high pressure or temperature. DFT can also misrank two forms, as r²SCAN puts rutile above anatase, and hcp Co above bcc.", "The gap in r²SCAN is typically 20 to 30% too narrow, by our tests."], "caution": "Some of these results are doubtful; see the notes after them.", "values": {"conductivity_W_per_m_K": null}, "structure": {"cell": {"a": 12.898, "b": 12.924, "c": 10.589}, "sites": [["Na", "8e", 0.1486, 0, 0], ["Na", "8g", 0.1635, 0.2524, 0.25], ["Ge", "8f", 0, 0.2554, 0.5807], ["Ge", "8g", 0.1384, 0.546, 0.25], ["S", "4c", 0, 0.4436, 0.25], ["S", "4c", 0, 0.8462, 0.25], ["S", "8f", 0, 0.1571, 0.0829], ["S", "8g", 0.2255, 0.9522, 0.25], ["S", "16h", 0.1446, 0.3524, 0.5779]], "relaxed_in": "r²SCAN", "starting_structure": "a measured one from the Crystallography Open Database"}, "ground_state": {"method": "r²SCAN", "program": "dft", "energy_above_hull_meV_per_atom": 7, "magnetic_order": "none"}, "notes_on_the_results": {"notes": ["The conductivity isn't settled, since at 600 K the calculated widths of its phonons are on average 22.6% of their frequencies, counting none as over 100%, and we trust this perturbation theory only up to 8%. Without four-phonon scattering, whose calculated rates are unsure once they are so high, the mean width would be 11.3%. The fitted force constants give no imaginary phonon.", "The solution itself came to 0.38 W/(m K), as a mean over directions. That and the figures below may be far off, and count as no values. In our tests, crystals that were too anharmonic mostly came out at 0.4 to 0.9 times their measured conductivities, but CuI at 4 times. The force constants were fitted to the forces in 40 randomly displaced supercells, with Born charges found by perturbation theory with r²SCAN.", "By direction, the solution came to 0.35 W/(m K) along a, 0.36 along b and 0.43 along c.", "The heat capacity is 1.64 MJ/(m³ K). In displacements as large as classical thermal motion's, the cubic forces are 28% of the harmonic ones. The strongest bonds set that figure, which says little of a loosely held atom. Over all the modes, most of which carry little heat, the phonons' widths are on average 22.6% of their frequencies, and would be 11.3% without four-phonon scattering. Four-phonon collisions make 39% of the scattering of those that carry the heat.", "Half of the heat is carried by phonons below 25 cm⁻¹, and nine tenths below 132, in a spectrum that reaches 461 and whose widest gap runs from 215 to 338. Half is carried by free paths of over 3.3 nm, in modes that hold 0.44% of the heat capacity. Half is carried by phonons that are faster than 1.6 km/s, and half by those that live longer than 1.8 ps. These medians follow whichever modes still carry the heat, so more scattering can raise them.", "By frequency, in steps of 25 cm⁻¹ from zero, the shares of the heat are 50, 32, 3, 2, 3, 3, 1, 2 and 1%, with 5% above 225. By branch, counted from the lowest at each wavevector, the first 6 carry 19, 37, 14, 2, 2 and 1%, and the other 102 together 25%.", "These are the 8 modes with the largest shares of the heat on this mesh of 90 wavevectors, each with its number of equivalent wavevectors, its frequency, speed and lifetime, and their joint share: branch 2 at q = (0, 0, 1/5), ×2, 9 cm⁻¹, 1.6 km/s, 26 ps, 9.3%; branch 3 at q = (0, 0, 1/5), ×2, 23 cm⁻¹, 3.1 km/s, 5.3 ps, 6.7%; branch 2 at q = (0, 1/3, 1/5), ×4, 21 cm⁻¹, 1.8 km/s, 5.6 ps, 6.1%; branch 2 at q = (1/3, 0, 0), ×2, 19 cm⁻¹, 2.3 km/s, 4.8 ps, 5.1%; branch 1 at q = (1/3, 0, 1/5), ×4, 21 cm⁻¹, 2.0 km/s, 3.8 ps, 5.0%; branch 2 at q = (1/3, 1/3, 1/5), ×8, 25 cm⁻¹, 2.0 km/s, 1.7 ps, 4.0%; branch 2 at q = (0, 1/3, 0), ×2, 18 cm⁻¹, 2.1 km/s, 3.0 ps, 2.9%; branch 2 at q = (1/3, 0, 1/5), ×4, 21 cm⁻¹, 1.6 km/s, 3.1 ps, 2.7%. The modes nearest Γ also stand for the longer waves that the mesh misses, so their shares, and those of the lowest frequencies, depend on the mesh. The four-phonon rates are sampled at random, so the lifetime and share of a mode that is scattered mostly that way can be far off.", "It would be 23% higher without four-phonon scattering, the same with one isotope of each element, and the same by relaxation times, which treat every collision as resisting the flow. Tunnelling between modes gives 72% of it, or 0.27 W/(m K), which is left out of the shares of the heat above. Our own correction for the longest sound waves, which phono3py's mesh samples poorly, gives 5% of the conductivity. In grains of 100 nm, whose walls scatter every phonon, it is 0.37 W/(m K), or 97% as much. That includes 0.27 W/(m K) of tunnelling, which was calculated again with the walls' scattering added to the modes' widths. Of the heat in those grains, tunnelling aside, half is carried below 25 cm⁻¹ and nine tenths below 141, and the lowest three branches carry 68%. With tunnelling, the conductivity within such a grain is 0.35 W/(m K) along a, 0.36 along b and 0.41 along c. Tunnelling isn't calculated again for the mean values without four-phonon scattering and with one isotope of each element, but is held at 0.27 W/(m K).", "By the fitted force constants, the lowest optical mode at Γ is 26 cm⁻¹, with 49% of its kinetic energy on S (17% on S4 and 16% on S5), 32% on Ge (21% on Ge1 and 10% on Ge2) and 19% on Na (14% on Na2); and the lowest mode of the waves that double the cell, at the zone-boundary point q = (1, 0, 0), is 13 cm⁻¹, moving the atoms mostly along c, with 42% of its kinetic energy on S (17% on S5 and 13% on S3), 42% on Ge (33% on Ge1) and 16% on Na (11% on Na2). Under 40 cm⁻¹ the fit can be off by tens of cm⁻¹, and can hide a weak instability. A mode can be low because its atoms are heavy, so these shares needn't show which atom is held most loosely.", "At 600 K its phonons are strongly damped. Heat then also shifts their frequencies, which is left out, and can change the value by a third or more.", "In its harmonic spectrum, by frozen waves, a mode at Γ or on the zone's boundary is too soft, beside the calculation's noise, to be sure of its frequency or that it's real.", "The remaining notes are on the crystal's structure and ground state.", "The crystal lies 7 meV per atom above another structure of this formula, one built by analogy with a form of Na₂Ge₂Se₅, in space group Pna2_1."]}, "run_times": {"this_property": ["Drawing of randomly displaced supercells: 3 s on 4 vCPUs (AMD EPYC).", "r²SCAN single point, 44 runs: from 10 s (144 atoms, 2 k-points) to 3.3 min (180 atoms, 2×2×2 k-mesh) on 16 vCPUs, summing to 33 min.", "r²SCAN DFPT permittivity and Born charges with their ground state (36 atoms, 16 k-points, further k-points of its own for the field's response): 81 s on 16 vCPUs (Intel Xeon).", "phono3py and FourPhonon, phonon Boltzmann transport with three-phonon scattering and randomly sampled four-phonon processes, after a fit of force constants to given forces (36 atoms, 90 three-phonon q-points): 3.8 min on 16 vCPUs (Intel Xeon).", "Together these used 10 vCPU-hours."]}}